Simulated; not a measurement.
{"formula": "EuCO2Cl", "space_group": "C2/m", "property": "electric field gradients and quadrupole couplings", "method": {"name": "r²SCAN", "program": "dft", "known_error": "In our tests on 74 crystals, none a known magnet or with a U, 83 quadrupole couplings lay typically 10% from the measured ones, but small ones can be far off, and in four salts with nearly degenerate d orbitals Fe's Mössbauer splittings were mostly 1.6 to 3 times too large."}, "notes": ["The gradients are for atoms at rest. Vzz is the tensor's principal value of largest size. A coupling is the size of eQVzz/h, for the isotope's tabulated quadrupole moment Q (Stone, IAEA, INDC(NDS)-0833, 2021).", "Spin–orbit coupling is left out, which can move the gradients at and beside Eu. In our tests it moved some heavy elements' by next to nothing, and Bi's in Bi₂Se₃ by over half.", "We haven't compared a gradient at Eu with measurement, so the known error doesn't cover it.", "The gradients are those of the magnetic state, whose order, uneven filling of the orbitals or slight distortion can give a site a gradient or an asymmetry that the structure's symmetry forbids. Where it makes a site's atoms differ, the largest is given. An NQR line leaves out the hyperfine field of that order, which would split it.", "The remaining notes are on the crystal's structure and ground state.", "r²SCAN can make the volume of a compound of divalent Eu 5% too small.", "r²SCAN puts europium's filled 4f states too high, so the real gap may be much wider than r²SCAN's.", "r²SCAN can choose the wrong magnetic order, or give one to a crystal that really has none."], "caution": "The crystal's structure or ground state is in some doubt; see the notes after the results.", "structure": {"cell": {"a": 5.947, "b": 5.815, "c": 9.023, "beta": 95.07}, "sites": [["Eu", "4i", 0.1981, 0, 0.2716], ["C", "4g", 0, 0.3706, 0], ["O", "8j", 0.0555, 0.2688, 0.8841], ["Cl", "4i", 0.2643, 0, 0.6073]], "relaxed_in": "r²SCAN", "starting_structure": "a calculated one, made by putting other elements into a structure from the Materials Project or the Crystallography Open Database and relaxing it with the learned potential PET-OMat"}, "values": {"sites": {"Eu": {"Vzz_1e21_V_per_m2": -4.78, "asymmetry": 0.48, "isotope": "151Eu", "quadrupole_coupling_size_MHz": 104, "highest_NQR_line_MHz": 30.0}, "C": {"Vzz_1e21_V_per_m2": 2.9, "asymmetry": 0.54}, "O": {"Vzz_1e21_V_per_m2": -12.3, "asymmetry": 0.71, "isotope": "17O", "quadrupole_coupling_size_MHz": 7.61, "highest_NQR_line_MHz": 2.11}, "Cl": {"Vzz_1e21_V_per_m2": -2.07, "asymmetry": 0.07, "Vzz_axis": "towards a neighbouring Eu", "isotope": "35Cl", "quadrupole_coupling_size_MHz": 4.09, "highest_NQR_line_MHz": 2.05}}}, "ground_state": {"method": "r²SCAN", "program": "dft", "energy_above_hull_meV_per_atom": 48, "magnetic_order": "ferromagnetic", "kind_of_order_is_decided_in_this_method": false}, "notes_on_the_results": {"notes": ["By Löwdin's projections, Cl's p orbital along the axis of Vzz holds 1.83 electrons, and the two across it 1.81 each on average. These counts move charge from anions to cations, so they compare only between sites with like neighbours, and to about 0.03 electron. In our tests an imbalance of under 0.2 electron followed the gradient poorly.", "The remaining notes are on the crystal's structure and ground state.", "Going by its formulas, the lowest mixture of competing phases holds more trivalent Eu than the crystal does. r²SCAN binds that ion too weakly, and so puts the crystal too low against that mixture.", "The magnetic order is undecided, since the lowest states are too close to rank with confidence."]}, "run_times": {"this_property": ["r²SCAN single point with electric field gradients (10 atoms, 256 k-points, spin-polarised): 30 s on 16 vCPUs (Intel Xeon).", "r²SCAN single point (10 atoms, 256 k-points, spin-polarised): 48 s on 16 vCPUs (Intel Xeon).", "Together these used 21 vCPU-minutes."]}}